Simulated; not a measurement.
{"formula": "ZnVP2O7", "space_group": "P-1", "property": "magnetocrystalline anisotropy and orbital moments", "method": {"name": "r²SCAN with spin–orbit coupling, in the projected form, by second variation", "program": "dft", "known_error": "On insulators with first-row d³ or high-spin d⁵ ions in our tests, it missed the measured anisotropy by up to 0.35 meV per magnetic atom. On eight of those in the DFT code, second variation missed by up to 0.13 meV, which was half of that crystal's measured value, and gave the wrong sign for one with a tiny anisotropy. r²SCAN has no unique form for spins that can tilt. On 60 random magnets with small cells, in the DFT code but with older PAW data and coarser k-meshes, the spin–orbit part in its multicollinear form, which we trust less, differed from the projected form's by a median of 21%, and had the other sign for 6. In the projected form, second variation came within 10% of self-consistent runs for 56 of the 58 of those that had both."}, "notes": ["These values belong to the calculated collinear order, which may well not be the real one, and another order would have others.", "The anisotropy is for 0 K, and includes the dipolar energy. We haven't tested the orbital moments against measurements.", "The remaining notes are on the crystal's structure and ground state.", "In our tests on oxides, the gap in r²SCAN with a U missed measured ones by 0.5 eV on average, and was about as often too wide as too narrow.", "r²SCAN+U can choose the wrong magnetic order, or give one to a crystal that really has none."], "caution": "Some of these results are doubtful; see the notes after them.", "values": {"anisotropy_constant_MJ_per_m3": 0.017, "anisotropy_energy_meV_per_magnetic_atom": 0.013, "easy_axis": "[1 0.14 −0.65]", "hard_axis": "[0.32 −0.06 1]", "direction_is_clear_of_the_known_error": false, "spin_magnetisation_T": 0.29, "orbital_moments_μB": {"spins along [1 0.14 −0.65]": {"V": -0.028}, "spins along [−0.27 1 0.04]": {"V": -0.028}}}, "structure": {"cell": {"a": 6.417, "b": 6.512, "c": 6.605, "alpha": 80.8, "beta": 64.6, "gamma": 80.1}, "sites": [["Zn", "2i", 0.1953, 0.161, 0.3675], ["V", "2i", 0.3906, 0.331, 0.7297], ["P", "2i", 0.1404, 0.6183, 0.1922], ["P", "2i", 0.2743, 0.8415, 0.7401], ["O", "2i", 0.108, 0.3642, 0.6255], ["O", "2i", 0.1017, 0.758, 0.9832], ["O", "2i", 0.1077, 0.9416, 0.6325], ["O", "2i", 0.2269, 0.3934, 0.1209], ["O", "2i", 0.3039, 0.7219, 0.2366], ["O", "2i", 0.4285, 0.9899, 0.7511], ["O", "2i", 0.4289, 0.6513, 0.6285]], "relaxed_in": "r²SCAN+U (U = 1 eV on V)", "starting_structure": "a calculated one from the Materials Project"}, "ground_state": {"method": "r²SCAN+U", "program": "dft", "energy_above_hull_meV_per_atom": 48, "magnetic_order": "ferromagnetic", "kind_of_order_is_decided_in_this_method": false}, "notes_on_the_results": {"notes": ["Spin–orbit coupling is added to the collinear state by second variation. In r²SCAN the spin moments within atomic spheres are V 2.19 μB. This calculation leaves out the U, so its moments and gap differ from the ground state's. Without spin–orbit coupling, and on a rough k-mesh, the gap is about 1.1 eV.", "The easiest direction comes out as [1 0.14 −0.65]. Spins along [−0.27 1 0.04] cost 0.0133 meV per magnetic atom more, and along [0.32 −0.06 1], the hardest, 0.0351. The barrier between the first two is K = 0.0174 MJ/m³. K is less than semilocal functionals usually miss by in an insulator, so which direction is easier isn't settled.", "In meV per magnetic atom, the energy along [−0.27 1 0.04] less that along [1 0.14 −0.65] is made of +0.0122 from spin–orbit coupling in second variation and +0.0011 from the dipolar fields between the atoms (without a sample's shape). Half the change in each element's spin–orbit energy is Zn −0.0002, V +0.0121, P +0.0001, O +0.0002. That splits what two elements cause together equally between them, and would add up to the first part if second order were exact.", "Orbital moments are means over a site's atoms, projected on orthogonalised (Löwdin) atomic orbitals, in second variation, and positive where parallel to the atom's spin.", "The anisotropy field 2|K|/M would be 0.153 T and the hardness 0.52, but no field, magnetic hardness or energy product is given as a value, since K's sign isn't settled.", "The dipolar part is summed over the spin density of the run without spin–orbit coupling. It leaves out each atom's field on itself, taking an atom to be all the points that lie nearest to it. With touching spheres as the atoms, it would be +0.0036 meV per magnetic atom, in place of +0.0011.", "In its projected form, r²SCAN sees the spin density only along the direction that is being tested, so a tilt of the spins away from that direction has no exchange field.", "The finest k-mesh has 384 points, with a smearing of 0.05 eV. The directions are compared by their free energies at that smearing. The PAW data and the cutoff, of 594 eV, are the defaults of the DFT code.", "The remaining notes are on the crystal's structure and ground state.", "Another structure of this formula, one from the Materials Project in space group P2_1/c, lies 34 meV per atom below the crystal.", "The magnetic order is undecided, since the lowest states are too close to rank with confidence.", "The gap depends on the order: in r²SCAN+U and on the same k-points, another state, with opposed spins and no net moment, has a gap that is 0.06 eV wider."]}, "run_times": {"this_property": ["r²SCAN single point (22 atoms, 48 k-points, spin-polarised): 72 s on 4 vCPUs (Intel Xeon).", "NumPy and SciPy, dipolar sum over the spin density: 35 s on 4 vCPUs (Intel Xeon).", "r²SCAN single point with force-theorem magnetic anisotropy, continued from the converged state, 2 runs (22 atoms, 48 k-points, spin-polarised): 3.3 min and 12 min (384-point k-mesh for the non-self-consistent bands) on 4 vCPUs (Intel Xeon).", "Together these used 67 vCPU-minutes."]}}